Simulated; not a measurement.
{"formula": "V5Co", "space_group": "Cmmm", "property": "magnetocrystalline anisotropy and orbital moments", "method": {"name": "r²SCAN with spin–orbit coupling, in the projected form, by second variation, summed by tetrahedra", "program": "dft", "known_error": "On 20 ferromagnetic metals in our tests, given their measured structures and orders, it had the measured easy direction for 16 and the anisotropy constant within a factor of two for 10, but another order can reverse its sign. r²SCAN has no unique form for spins that can tilt. On 60 random magnets with small cells, in the DFT code but with smearing, older PAW data and coarser k-meshes, the spin–orbit part in its multicollinear form, which we trust less, differed from the projected form's by a median of 21%, and had the other sign for 6. In the projected form, second variation came within 10% of self-consistent runs for 56 of the 58 of those that had both."}, "notes": ["The anisotropy is for 0 K, and includes the dipolar energy. We haven't tested the orbital moments against measurements.", "An element's sites are numbered as they come in the structure.", "The remaining notes are on the crystal's structure and ground state.", "r²SCAN can give a metal moments that are too large, or that the real one lacks, and can choose the wrong order."], "structure": {"cell": {"a": 4.219, "b": 12.23, "c": 2.949}, "sites": [["V", "2a", 0, 0, 0], ["V", "4i", 0, 0.3349, 0], ["V", "4j", 0, 0.1651, 0.5], ["Co", "2c", 0.5, 0, 0.5]], "relaxed_in": "r²SCAN", "starting_structure": "a calculated one from the Alexandria database"}, "values": {"anisotropy_constant_MJ_per_m3": 0.029, "anisotropy_energy_meV_per_magnetic_atom": 0.014, "easy_axis": "b", "hard_axis": "c", "direction_is_clear_of_the_k_point_error": true, "orbital_moments_μB": {"spins along b": {"V1": 0.01, "V2": -0.006, "V3": -0.006, "Co": 0.044}, "spins along a": {"V1": -0.002, "V2": -0.01, "V3": -0.004, "Co": 0.042}}}, "ground_state": {"method": "r²SCAN", "program": "dft", "energy_above_hull_meV_per_atom": null, "magnetic_order": "ferrimagnetic"}, "notes_on_the_results": {"notes": ["Spin–orbit coupling is added to the collinear state by second variation. In r²SCAN the spin moments within atomic spheres are V1 0.14, V2 −0.27, V3 −0.14, Co 1.22 μB.", "The easiest direction is b. Spins along a cost 0.0136 meV per magnetic atom more, and along c, the hardest, 0.0442. The barrier between the first two is K = 0.0286 MJ/m³, to within about 0.0069 from the k-points and how they are summed.", "In meV per magnetic atom, the energy along a less that along b is made of +0.0361 from spin–orbit coupling in second variation with smearing, −0.0021 from removing the smearing and −0.0204 from the dipolar fields between the atoms (without a sample's shape). Half the change in each element's spin–orbit energy is V +0.0101, Co +0.0256. That splits what two elements cause together equally between them, and would add up to the first part if second order were exact.", "Orbital moments are means over a site's atoms, projected on orthogonalised (Löwdin) atomic orbitals, in second variation, and positive where parallel to the atom's spin.", "The dipolar part is summed over the spin density of the run without spin–orbit coupling. It leaves out each atom's field on itself, taking an atom to be all the points that lie nearest to it. With touching spheres as the atoms, it would be −0.0206 meV per magnetic atom, in place of −0.0204.", "In its projected form, r²SCAN sees the spin density only along the direction that is being tested, so a tilt of the spins away from that direction has no exchange field.", "The finest k-mesh has 3,888 points. The directions' energies are summed on it by tetrahedra, which have no smearing but converge more slowly with the k-mesh. The density, the spin and orbital moments and the elements' shares have a Gaussian smearing of 0.1 eV. The PAW data and the cutoff, of 561 eV, are the defaults of the DFT code.", "The remaining notes are on the crystal's structure and ground state.", "The energy above the hull isn't given."]}, "run_times": {"this_property": ["r²SCAN single point (6 atoms, 486 k-points, spin-polarised): 37 s on 4 vCPUs (Intel Xeon).", "NumPy and SciPy, dipolar sum over the spin density: 5 s on 4 vCPUs (Intel Xeon).", "r²SCAN single point with force-theorem magnetic anisotropy, continued from the converged state (6 atoms, 486 k-points, 3,888-point k-mesh for the non-self-consistent bands, spin-polarised): 5.5 min on 4 vCPUs (Intel Xeon).", "Together these used 25 vCPU-minutes."]}}